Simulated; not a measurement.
{"formula": "Sn2VCl6", "space_group": "P2_1/c", "property": "magnetic ground state among collinear orders", "method": {"name": "r²SCAN+U+rVV10 (U = 1 eV on V)", "program": "dft", "known_error": "On oxides and halides with a U in our tests, it told rightly whether a magnet has a net moment or is an antiferromagnet in 158 of 184, missed measured ordered moments by 0.3 μB on average, and gave an order to 10 of 11 that really have none. Its competing phases and elements may have used any of our builds. Put on one zero, their energies agreed within 0.13 meV per atom in nine of ten, but about one magnetic run in fifty ended in another state."}, "notes": ["The moments are spins alone, and a site's is that within a sphere whose radius is about 0.4 of its atom's shortest bond.", "The values with spin–orbit coupling rest on a further run, with no atom moved and the spins started along c. All the others leave it out.", "In our tests on five chlorides and bromides, the gap in r²SCAN with a U was up to 1.5 eV too narrow."], "caution": "Some of these results are doubtful; see the notes after them.", "values": {"magnetic_order": "antiferromagnetic", "kind_of_order_is_decided_in_this_method": false, "net_moment_μB_per_formula_unit": 0.0, "site_moments_μB": {"V": [2.46, -2.46]}, "with_spin_orbit": {"sizes_of_spin_moments_μB": {"V": 2.46}}, "without_it_on_the_same_k_points": {"sizes_of_spin_moments_μB": {"V": 2.46}}, "list_of_orders": [{"order": "the ground state's order (spins opposed in none of the V–V pairs at 6.57 Å and all at 6.83 Å)", "energy_meV_per_magnetic_atom": -0.3}, {"order": "spins opposed in none of the V–V pairs at 6.57 Å and half at 6.83 Å", "energy_meV_per_magnetic_atom": -0.2}, {"order": "spins opposed in all of the V–V pairs at 6.57 Å and all at 6.83 Å", "energy_meV_per_magnetic_atom": -0.1}, {"order": "spins opposed in all of the V–V pairs at 6.57 Å and half at 6.83 Å", "energy_meV_per_magnetic_atom": -0.1}, {"order": "parallel spins", "energy_meV_per_magnetic_atom": 0}]}, "structure": {"cell": {"a": 6.566, "b": 7.733, "c": 11.263, "beta": 124.68}, "sites": [["Sn", "4e", 0.3217, 0.1486, 0.789], ["V", "2a", 0, 0, 0], ["Cl", "4e", 0.171, 0.0308, 0.2597], ["Cl", "4e", 0.2335, 0.7237, 0.0577], ["Cl", "4e", 0.3556, 0.1673, 0.0368]], "relaxed_in": "r²SCAN+U+rVV10 (U = 1 eV on V)", "starting_structure": "a calculated one from the Alexandria database"}, "ground_state": {"method": "r²SCAN+U+rVV10", "program": "dft", "energy_above_hull_meV_per_atom": 1}, "notes_on_the_results": {"notes": ["By their coarse meshes of k-points, the list's energies can be several meV off.", "The lowest orders that were compared lie within 1 meV per magnetic atom of each other, so in this method the crystal would order only below about 10 K, if at all, unless other pairs of spins couple more strongly.", "The magnetic order is undecided, since the lowest states are too close to rank with confidence. One of them has a net moment of 3.0 μB per formula unit, and the values are for another. Spins are parallel out to 6.57 Å, and opposed in all of the V–V pairs at 6.83 Å and in all at 6.91 Å. The spins form alternating (001) layers, 4.6 Å apart. With its spins parallel, the net moment is 3.00 μB per formula unit, which counts the spin outside the spheres too.", "This is the lowest state found from seven collinear starts. The list's distances and energies, per V, are from rougher runs with fewer k-points, on the structure relaxed from parallel spins. With the full k-points, and relaxed only where that promised a gain, this state lies 0.3 meV per V below parallel spins. Relaxing this order promised next to no gain, so its structure is the one to which the parallel start relaxed. The gap depends on the order: in r²SCAN+U+rVV10 and on the same k-points, another state, with a net moment of 3.0 μB per formula unit, has a gap that is 0.07 eV narrower. The list leaves out further states, from 0.0 up."]}}